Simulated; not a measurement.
{"formula": "Y3RuGe3", "space_group": "C2/m", "property": "optical response and colour of a metal", "method": {"name": "r²SCAN", "program": "dft", "known_error": "In our tests on 21 metals, its reflectance near 633 nm missed the measured one by 4 percentage points in the median, but by 19 to 28 in copper, TiN and AuAl₂, and in an earlier test by 38 in VN."}, "notes": ["The spectrum is that of independent particles, without local fields or spin–orbit coupling. The free electrons' damping isn't calculated, but taken as 0.1 eV. The transitions between bands are smeared by 0.1 eV, and their lifetimes, which would smooth peaks and dips, are left out.", "A reflectance is a flat surface's at normal incidence, and the colour is that of its mirror reflection in daylight. They and ε are means over polarisations. The film is free-standing and has that mean ε, and the sunlight is AM1.5G. The sphere is far smaller than the wavelength, and a value for a range is a mean over photon energy. The dip is the lowest clear local minimum from 390 to 750 nm, and its place is only rough.", "The lowest plasmon is taken as the first energy at which ε₁ rises through zero with an ε₂ under 2, or under 5 if that zero is sharp. The strongest peak of energy loss can lie far higher. Over 8 eV ε₁ often grazes zero, so the plasmon can be many eV wide, and another zero could have counted. Its energy hasn't been tested against measurement."], "values": {"unscreened_plasma_energy_of_free_electrons_eV": 2.35, "least_unscreened_plasma_energy_over_polarisations_eV": 2.17, "polarisation_of_plasmon_and_onset": "in the direction in which the crystal conducts best", "lowest_plasmon_eV": 15.84, "interband_onset_eV": null, "reflectance_percent": {"450 nm": 45, "550 nm": 42, "633 nm": 40, "650 nm": 40}, "permittivity_at_633_nm": {"ε1": 7.0, "ε2": 12}, "dip_in_reflectance": {"wavelength_nm": 660, "reflectance_percent": 40}, "interband_ε2": {"0.5 eV": 45, "0.75 eV": 31, "1 eV": 29, "1.25 eV": 19, "1.5 eV": 15, "2 eV": 13, "3 eV": 13, "5 eV": 10}, "colour_CIELAB": {"L*": 71, "a*": 0, "b*": -3, "C*": 3}, "sunlight_absorbed_by_an_opaque_piece_percent": 52, "daylight_through_a_10_nm_film_percent": 32, "width_of_hyperbolic_range_eV": 0.0, "absorption_of_a_small_sphere_in_water_um2_per_um3": {"400 to 700 nm": 13, "700 to 1350 nm": 7.2}, "mean_interband_ε2_from_800_to_2500_nm": 27}, "structure": {"cell": {"a": 10.764, "b": 4.265, "c": 13.853, "beta": 110.67}, "sites": [["Y", "4i", 0.0234, 0, 0.3779], ["Y", "4i", 0.0992, 0, 0.9202], ["Y", "4i", 0.2427, 0, 0.2297], ["Ru", "4i", 0.2538, 0, 0.5865], ["Ge", "4i", 0.3621, 0, 0.455], ["Ge", "4i", 0.3765, 0, 0.9253], ["Ge", "4i", 0.4547, 0, 0.7604]], "relaxed_in": "r²SCAN", "starting_structure": "a calculated one from the Alexandria database"}, "ground_state": {"method": "r²SCAN", "program": "dft", "energy_above_hull_meV_per_atom": 0, "magnetic_order": "none"}, "notes_on_the_results": {"notes": ["The free electrons' plasma energy is 2.35 eV (2.7 perpendicular to the bc plane, 2.2 along c and 2.2 along b). The plasmon is given for light polarised in the direction in which the crystal conducts best. That polarisation's ε₁ first rises through zero at 0.59 eV, but with an ε₂ of 33 that is too damped to count as a plasmon. The lowest zero that is sharp, or has little loss, is the plasmon at 15.84 eV.", "Up to 8 eV, the mean ε₂ of the transitions between bands has a local peak of 15 at 2.7 eV. For light polarised in the direction in which the crystal conducts best, the ε₂ of the transitions between bands is already over 1 at 0.3 eV, the lowest energy that is looked at, so no onset is given. A clear window, in which it stays under 1 just above the plasmon, is looked for only where the plasmon lies under 5 eV.", "At 633 nm, depending on the polarisation, the reflectance runs from 37 to 43%, a contrast of 6 points.", "The absorption of a small sphere of it in water has no strong, clear peak between 0.5 and 5 eV, but rises to 49 μm² per μm³ by 5 eV. The sphere's plasmon needs ε₁ near −3.5 and a small ε₂.", "From 0.94 eV to 1.61 eV, ε₁ is negative for one polarisation and positive for another, and that is the widest of several such stretches. But to count as hyperbolic it has to be larger in size than ε₂ in both, and no such range is 0.05 eV wide. Within that stretch it comes nearest at 1.26 eV, where ε is −3.0 + 21i at 46° from c and 2.5 + 17i along b."]}, "run_times": {"this_property": ["r²SCAN single point with independent-particle optics (14 atoms, 240 k-points, 120-point k-mesh for the optics, 217 bands, k·p interpolation between the k-points): 74 s on 16 vCPUs (AMD EPYC)."]}}